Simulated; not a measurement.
{"formula": "Ba17Ca12", "space_group": "I-43m", "property": "magnetic ground state among collinear orders", "method": {"name": "r²SCAN", "program": "dft", "known_error": "On metals with no moment on V to Ni or in an f shell in our tests, it told rightly whether a magnet has a net moment or is an antiferromagnet in 4 of 7, gave moments to 7 of 18 that have no magnetic order, and made weak magnets' moments several times too large. Its competing phases and elements may have used any of our builds. Put on one zero, their energies agreed within 0.13 meV per atom in nine of ten, but about one magnetic run in fifty ended in another state."}, "notes": ["The moments are spins alone, and a site's is that within a sphere whose radius is about 0.4 of its atom's shortest bond.", "A label such as Ba1 counts that element's sites, in the structure's order.", "The polarisation is averaged over about 0.1 eV."], "caution": "Some of these results are doubtful; see the notes after them.", "structure": {"cell": {"a": 14.983}, "sites": [["Ba", "2a", 0, 0, 0], ["Ba", "8c", 0.177, 0.177, 0.177], ["Ba", "24g", 0.139, 0.139, 0.4542], ["Ca", "24g", 0.0912, 0.0912, 0.7261]], "relaxed_in": "r²SCAN", "starting_structure": "a calculated one from the Alexandria database"}, "values": {"magnetic_order": "ferromagnetic", "kind_of_order_is_decided_in_this_method": false, "net_moment_μB_per_formula_unit": 1.55, "magnetisation_T": 0.011, "site_moments_μB": {"Ba1": 0.06, "Ba2": [0.05, -0.05], "Ba3": {"from": -0.06, "to": 0.1}, "Ca": [0.04, -0.04]}, "spin_polarisation_at_fermi_level_percent": 7, "list_of_orders_from_another_structure_or_filling": [{"order": "weak moments", "energy_meV_per_magnetic_atom": -19.5}, {"order": "parallel spins with another filling of the orbitals", "energy_meV_per_magnetic_atom": -19.2}, {"order": "parallel spins on Ba3 with Ba1 and the smaller Ba3 opposed", "energy_meV_per_magnetic_atom": -19.1}, {"order": "parallel spins", "energy_meV_per_magnetic_atom": 0}]}, "ground_state": {"method": "r²SCAN", "program": "dft", "energy_above_hull_meV_per_atom": 18}, "notes_on_the_results": {"notes": ["By their coarse meshes of k-points, the list's energies can be several meV off.", "The runs in the list of orders had another structure, spin state or filling of the orbitals than the ground state, so their energies don't measure the coupling of its spins.", "The magnetic order is undecided, since a rougher run with opposed spins, which are slight within the atomic spheres, ended near or below parallel spins and wasn't followed up. The values are for the lowest of the other states. DFT often gives a metal weak moments that the real one lacks, so this one's may not be real.", "No state is clearly lower than this one, of those found from 26 collinear starts. The list's distances and energies, per magnetic atom, are from rougher runs with fewer k-points, on the structure to which parallel spins first relaxed. The lowest of them is this state. The list leaves out further states, from +4.4 up. One rougher run, whose opposed spins are slight within the atomic spheres, ended 0.8 meV per magnetic atom below parallel spins, and isn't counted among the other states. The atoms that count as magnetic here are 76% of the Ba.", "Parallel spins gain 23 meV per magnetic atom by a distortion that changes the crystal's symmetry, to which an opposed start led. No other order was obtained there, so none is compared with it.", "A distortion to a lower symmetry strains the crystal by up to 1.3% and shifts atoms by up to 0.06 Å, which is averaged out in the structure that is given."]}}